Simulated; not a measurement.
{"material": "amorphous SiO₂/largely crystalline HfO₂ with an oxide layer of Rb", "family": "dipole layers between amorphous silica and largely crystalline hafnia", "design": {"dopant": "Rb", "codopant": null, "share": 50}, "added_cations_1e14_per_cm2": {"Rb": 7.26}, "method": "Learned potentials made this structure. NEP89 quenched the two films, and PET-MAD relaxed them, and then, with every mass set to 25 u, melted the middle of the stack at 5000 K, held it at 3200 K for 4.5 ps, cooled it to 1400 K in 9 ps and then to 100 K, and relaxed it. r²SCAN at 500 eV (PAW, Γ point, dipole correction) then relaxed it for up to 12 steps, towards 0.12 eV/Å. Atoms tagged 0 stayed where the potentials put them, and those tagged 2 moved as one body. The undoped stacks' and crystalline oxides' values were calculated beforehand in the DFT code, with the same PAW files. A threshold shift is the vacuum step of a blank, which is the same stack with a layer of HfO₂, less this stack's.", "check_against_measurements": "This method missed its check: for six elements, differences between mean shifts were 0.32 V off, where 0.25 was allowed and predicting no change gives 0.44. That supports a large change's direction, and not its size. The other quantities are unchecked. No measured shift was compared for Rb.", "limits": "There is no silicon channel, gate metal or fixed charge, and the layer was put at the interface by hand. The potentials have no explicit long-range electrostatics. PET-MAD's energies favour large dipoles more than r²SCAN's do, so it probably exaggerates differences between layers. The slab's free faces can set its gap. The melt's height is fixed by an assumed volume for each oxide, which the added thickness mostly repeats.", "note": "This is one small glass. Its step scatters from glass to glass by 0.6 to 1.2 V, depending on the layer, so only the mean of many is a prediction. A state's shares are as the DFT code divides it among the atoms, and another division would give other shares.", "zero_of_the_shifts": "The blank only adds HfO₂ to HfO₂, which should shift nothing, yet its vacuum step lies 0.26 ± 0.05 V from that of the stack with no layer, for an unknown cause. So the zero of these shifts is unsure by about that much, and those from the blank were mostly more negative than the measured ones.", "threshold_shift_of_all_cells_V": {"mean": -2.166, "standard_error": 0.126, "cells": 112, "mean_from_the_stack_with_no_layer": -1.906}, "r2SCAN": {"vacuum_step_hafnia_less_silica_eV": 0.764, "slab_gap_eV": 3.274, "highest_filled_state_shares": {"O": 0.96, "Si": 0.0, "Hf": 0.04, "Rb": 0.0}, "lowest_empty_state_shares": {"O": 0.54, "Si": 0.11, "Hf": 0.07, "Rb": 0.27}, "threshold_shift_V": -1.56, "largest_force_left_eV_per_angstrom": 0.056, "dopants": {"Rb": {"effective_coordination_number": 5.32, "oxygen_bond_angstrom": 2.912, "share_of_its_oxygens_on_Si": 0.56, "share_of_its_oxygens_on_Hf": 0.44}}, "Si_O_Si_bridges": 47, "oxygens_on_one_Si": 3, "O_O_bonds": 0}, "structure_from_the_learned_potentials": {"cell_angstrom": [10.5, 10.5, 29.0], "elements": "O Si O O Si O O O Si O O O Si Si O O Si O O Si Si Si O O O O O O O Si Si O O Si O Si Si O Si O O O O O O O Si O O Si O Si O Si O Si O O O Si O O O Si O O Si Si O O O O O O Hf O O Hf O Hf O Hf O O Hf O O O O O O Hf O O Hf Hf O O Hf O Hf O O O O O O Hf Hf Hf O Hf O Hf Hf O Hf O O O O Hf O O O Hf Hf O O Hf O O O Hf O O Hf O O O Hf O O O Rb O O Rb Rb Rb Rb Rb Rb O O Rb", "tags": "111010011110011110000000011011011100110100001000111110100110100100001011222122221211212122112121111122112111112221121122112212211222121112221221111111111111", "positions_angstrom": [[0.716, 8.404, 12.229], [0.731, 8.826, 10.642], [5.939, 6.139, 8.992], [5.727, 4.44, 7.146], [4.07, 7.948, 11.516], [9.86, 3.636, 5.746], [4.069, 10.345, 7.485], [7.677, 7.85, 10.36], [0.745, 1.786, 11.808], [6.911, 3.933, 9.58], [5.565, 7.628, 12.057], [3.89, 1.062, 5.142], [5.192, 7.603, 5.93], [6.076, 0.919, 10.737], [0.854, 4.873, 9.774], [3.187, 5.772, 8.981], [1.584, 6.142, 9.081], [2.062, 2.992, 5.495], [9.553, 6.292, 5.904], [6.739, 4.906, 8.304], [4.602, 10.347, 5.939], [10.162, 10.208, 6.372], [0.714, 2.523, 7.682], [4.682, 3.587, 5.058], [3.867, 2.398, 7.401], [7.763, 8.524, 13.116], [2.253, 1.209, 12.175], [0.279, 1.008, 5.575], [8.863, 2.281, 8.933], [8.546, 8.649, 9.238], [3.622, 2.554, 5.781], [1.229, 7.464, 9.9], [4.709, 1.163, 11.572], [7.006, 8.461, 11.748], [6.201, 0.14, 6.107], [4.479, 6.776, 8.774], [1.382, 7.008, 12.787], [0.421, 1.598, 10.203], [4.22, 1.172, 8.427], [3.196, 1.192, 9.65], [7.399, 4.626, 5.17], [4.439, 8.884, 5.232], [8.222, 4.952, 7.617], [5.248, 6.187, 5.136], [5.702, 1.207, 9.15], [1.017, 6.368, 7.612], [5.783, 4.693, 5.553], [9.318, 7.638, 8.24], [0.378, 5.822, 12.198], [0.193, 4.554, 11.22], [1.874, 9.896, 10.417], [3.138, 0.316, 11.111], [10.223, 1.347, 12.902], [8.778, 4.847, 6.07], [6.604, 9.966, 11.149], [7.301, 9.563, 6.61], [8.658, 9.953, 5.831], [1.108, 3.414, 11.913], [2.949, 6.883, 12.118], [10.303, 7.266, 6.996], [7.283, 1.995, 11.13], [10.142, 0.188, 7.926], [4.367, 7.405, 7.301], [8.126, 3.021, 10.162], [7.586, 9.566, 8.212], [0.325, 8.695, 6.342], [10.347, 1.604, 8.694], [0.586, 2.57, 6.067], [9.164, 3.957, 11.044], [6.732, 8.081, 6.207], [9.762, 9.309, 10.133], [4.205, 7.906, 9.896], [8.76, 9.422, 21.928], [5.261, 6.699, 22.127], [1.762, 8.174, 23.513], [3.441, 8.292, 19.896], [3.503, 1.778, 23.936], [0.008, 0.337, 22.406], [5.254, 4.17, 21.93], [0.008, 5.586, 22.413], [8.363, 3.266, 18.068], [5.263, 8.173, 23.517], [5.385, 3.391, 18.209], [5.29, 8.807, 18.27], [7.009, 0.335, 22.414], [3.546, 5.823, 20.305], [7.007, 1.775, 23.942], [0.025, 8.336, 20.011], [0.011, 9.469, 23.88], [1.759, 6.699, 22.125], [7.02, 3.103, 20.178], [8.804, 2.142, 19.677], [1.758, 1.45, 22.12], [8.784, 8.676, 18.18], [8.755, 2.922, 23.517], [1.721, 7.108, 19.746], [1.687, 8.743, 18.106], [3.148, 3.529, 16.836], [7.075, 9.817, 18.752], [5.392, 2.16, 15.133], [1.755, 2.921, 23.514], [7.014, 9.469, 23.89], [0.119, 3.042, 19.605], [0.009, 5.927, 20.258], [3.51, 7.029, 23.936], [3.59, 0.178, 16.588], [3.388, 3.06, 19.735], [5.314, 2.045, 19.945], [10.488, 9.845, 18.751], [3.638, 4.673, 18.513], [0.007, 1.774, 23.938], [3.509, 5.586, 22.411], [8.76, 6.7, 22.126], [3.399, 9.919, 18.523], [1.674, 1.977, 20.015], [8.758, 1.452, 22.124], [7.035, 4.604, 18.694], [8.408, 6.001, 18.123], [3.513, 9.471, 23.888], [0.012, 7.027, 23.941], [10.469, 0.599, 20.349], [8.811, 7.103, 19.728], [5.266, 9.42, 21.931], [5.259, 1.448, 22.128], [7.054, 8.29, 20.047], [8.762, 8.173, 23.514], [7.008, 5.585, 22.415], [7.015, 5.832, 20.315], [1.437, 6.993, 14.358], [3.508, 0.336, 22.411], [6.998, 4.217, 23.891], [1.765, 9.42, 21.927], [3.597, 0.582, 20.251], [5.255, 2.923, 23.516], [6.965, 0.589, 20.304], [1.65, 0.762, 18.443], [5.228, 7.32, 19.836], [8.749, 4.172, 21.933], [7.012, 7.025, 23.942], [1.755, 4.17, 21.931], [4.496, 1.998, 16.772], [0.0, 4.217, 23.887], [3.504, 4.22, 23.888], [2.118, 5.954, 18.153], [8.014, 2.352, 14.032], [3.702, 9.458, 11.979], [5.464, 0.868, 18.294], [1.347, 10.124, 14.444], [3.442, 7.351, 16.151], [3.996, 3.761, 10.64], [9.053, 7.437, 15.301], [0.103, 4.427, 17.271], [5.457, 10.096, 14.179], [8.784, 0.612, 18.34], [5.255, 5.953, 18.287], [3.024, 3.602, 14.047]]}, "structure_after_r2SCAN": {"cell_angstrom": [10.5, 10.5, 29.0], "elements": "O Si O O Si O O O Si O O O Si Si O O Si O O Si Si Si O O O O O O O Si Si O O Si O Si Si O Si O O O O O O O Si O O Si O Si O Si O Si O O O Si O O O Si O O Si Si O O O O O O Hf O O Hf O Hf O Hf O O Hf O O O O O O Hf O O Hf Hf O O Hf O Hf O O O O O O Hf Hf Hf O Hf O Hf Hf O Hf O O O O Hf O O O Hf Hf O O Hf O O O Hf O O Hf O O O Hf O O O Rb O O Rb Rb Rb Rb Rb Rb O O Rb", "tags": "111010011110011110000000011011011100110100001000111110100110100100001011222122221211212122112121111122112111112221121122112212211222121112221221111111111111", "positions_angstrom": [[0.705, 8.423, 12.236], [0.708, 8.848, 10.652], [5.936, 6.136, 8.985], [5.727, 4.44, 7.146], [4.052, 7.974, 11.477], [9.86, 3.636, 5.746], [4.069, 10.345, 7.485], [7.66, 7.806, 10.311], [0.722, 1.797, 11.823], [6.887, 3.904, 9.55], [5.539, 7.62, 12.014], [3.89, 1.062, 5.142], [5.192, 7.603, 5.93], [6.079, 0.91, 10.685], [0.872, 4.875, 9.773], [3.181, 5.791, 8.989], [1.576, 6.16, 9.091], [2.062, 2.992, 5.495], [9.553, 6.292, 5.904], [6.739, 4.906, 8.304], [4.602, 10.347, 5.939], [10.162, 10.208, 6.372], [0.714, 2.523, 7.682], [4.682, 3.587, 5.058], [3.867, 2.398, 7.401], [7.752, 8.553, 13.017], [2.262, 1.276, 12.129], [0.279, 1.008, 5.575], [8.858, 2.277, 8.893], [8.539, 8.644, 9.235], [3.622, 2.554, 5.781], [1.206, 7.493, 9.884], [4.704, 1.149, 11.502], [6.974, 8.447, 11.674], [6.201, 0.14, 6.107], [4.479, 6.776, 8.774], [1.366, 7.01, 12.74], [0.409, 1.626, 10.202], [4.22, 1.172, 8.427], [3.172, 1.178, 9.616], [7.399, 4.626, 5.17], [4.439, 8.884, 5.232], [8.222, 4.952, 7.617], [5.248, 6.187, 5.136], [5.703, 1.221, 9.103], [1.017, 6.368, 7.612], [5.783, 4.693, 5.553], [9.318, 7.638, 8.24], [0.324, 5.872, 12.123], [0.148, 4.566, 11.196], [1.844, 9.92, 10.421], [3.126, 0.339, 11.1], [10.216, 1.296, 12.899], [8.778, 4.847, 6.07], [6.554, 9.921, 11.023], [7.301, 9.563, 6.61], [8.658, 9.953, 5.831], [1.023, 3.436, 11.943], [2.929, 6.897, 12.045], [10.303, 7.266, 6.996], [7.301, 1.941, 11.073], [10.142, 0.188, 7.926], [4.367, 7.405, 7.301], [8.111, 3.0, 10.136], [7.586, 9.566, 8.212], [0.325, 8.695, 6.342], [10.347, 1.604, 8.694], [0.586, 2.57, 6.067], [9.131, 3.992, 10.963], [6.732, 8.081, 6.207], [9.733, 9.314, 10.14], [4.206, 7.938, 9.858], [9.047, 9.621, 21.333], [5.548, 6.899, 21.532], [2.048, 8.373, 22.918], [3.735, 8.531, 19.306], [3.79, 1.977, 23.342], [0.294, 0.536, 21.812], [5.541, 4.369, 21.336], [0.294, 5.785, 21.819], [8.622, 3.507, 17.415], [5.55, 8.372, 22.923], [5.634, 3.651, 17.643], [5.585, 9.051, 17.688], [7.296, 0.535, 21.819], [3.841, 6.064, 19.732], [7.293, 1.974, 23.347], [0.308, 8.59, 19.445], [0.298, 9.668, 23.285], [2.046, 6.898, 21.53], [7.324, 3.356, 19.559], [9.092, 2.388, 19.044], [2.044, 1.649, 21.526], [9.068, 8.919, 17.633], [9.042, 3.121, 22.923], [1.999, 7.363, 19.187], [1.962, 8.996, 17.529], [3.315, 3.766, 16.364], [7.348, 10.05, 18.19], [5.596, 2.507, 14.679], [2.042, 3.12, 22.92], [7.301, 9.668, 23.296], [0.4, 3.287, 18.965], [0.294, 6.169, 19.659], [3.797, 7.228, 23.342], [3.862, 0.393, 16.036], [3.676, 3.295, 19.192], [5.604, 2.3, 19.399], [10.774, 10.084, 18.182], [3.91, 4.93, 17.983], [0.294, 1.974, 23.343], [3.795, 5.785, 21.817], [9.046, 6.899, 21.531], [3.683, 10.16, 17.981], [1.946, 2.234, 19.445], [9.044, 1.652, 21.53], [7.301, 4.856, 18.101], [8.677, 6.253, 17.558], [3.8, 9.671, 23.294], [0.299, 7.226, 23.346], [10.726, 0.86, 19.747], [9.097, 7.344, 19.176], [5.553, 9.619, 21.337], [5.546, 1.648, 21.533], [7.334, 8.536, 19.479], [9.048, 8.372, 22.92], [7.295, 5.784, 21.82], [7.286, 6.072, 19.725], [1.49, 6.88, 14.293], [3.795, 0.535, 21.816], [7.285, 4.417, 23.297], [2.052, 9.62, 21.333], [3.886, 0.822, 19.673], [5.542, 3.123, 22.922], [7.279, 0.842, 19.708], [1.944, 1.01, 17.871], [5.523, 7.556, 19.267], [9.036, 4.371, 21.339], [7.299, 7.225, 23.348], [2.042, 4.37, 21.336], [4.679, 2.26, 16.276], [0.287, 4.417, 23.293], [3.79, 4.42, 23.294], [2.424, 6.236, 17.595], [8.414, 2.256, 14.855], [3.679, 9.47, 11.958], [5.741, 1.123, 17.732], [1.499, 10.278, 14.512], [3.803, 7.611, 15.642], [3.92, 3.7, 10.588], [9.146, 7.564, 15.065], [0.42, 4.773, 16.658], [5.684, 10.356, 13.946], [9.074, 0.868, 17.675], [5.535, 6.208, 17.693], [3.142, 4.222, 13.804]]}, "run_times": ["melt and quench of 2 cells with the learned potential PET-MAD, 64 runs (156 atoms): 2,021 to 5,232 s each on 4 vCPUs (AMD EPYC, Intel Xeon).", "r²SCAN relaxation, 121 runs (156 atoms): 140 to 1,164 s each on 16 vCPUs (AMD EPYC, Intel Xeon).", "HSE06 single point, 4 runs (156 atoms): 389 to 1,005 s each on 16 vCPUs (AMD EPYC, Intel Xeon)."]}